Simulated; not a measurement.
{"formula": "C24H12Br2F8N6O2", "space_group": "P-1", "property": "Bader charges", "method": {"name": "r²SCAN+rVV10, with Bader's analysis of the density", "program": "our DFT code", "known_error": "In our tests on over 100 crystals, our DFT code's and VASP's mean charges of an element differed by 0.01 e in the median, and by about 0.3 e at most, in perchlorates, where our DFT code's match a calculation with all the electrons."}, "notes": ["Sites are numbered by element in the order of the structure's list, and are given only where an element's atoms differ by 0.05 e or more.", "A Bader charge is not an oxidation state: in a salt it's usually smaller, and in an alloy it also counts how the atoms share the space.", "Our own script averages the atoms' charges, and gives any maximum of the density on a bond between two like atoms of a non-metal or metalloid to those atoms.", "The remaining notes are on the crystal's structure and ground state.", "In a crystal of molecules, the gap in r²SCAN+rVV10 was typically 35 to 45% narrower than by G₀W₀ in our tests."], "values": {"mean_charges_e": {"C": 0.39, "H": 0.19, "O": -0.79, "N": -0.8, "Br": 0.06, "F": -0.68}, "charges_of_unlike_sites_e": {"C1": -0.02, "C2": 0.0, "C3": 0.38, "C4": 0.64, "C5": 0.58, "C6": 0.56, "C7": 0.59, "C8": 0.01, "C9": 0.08, "C10": 0.67, "C11": 0.63, "C12": 0.61, "H1": 0.08, "H2": 0.11, "H3": 0.1, "H4": 0.1, "H5": 0.11, "H6": 0.63, "N1": -0.49, "N2": -1.32, "N3": -0.6}, "mean_basin_volumes_Å3": {"C": 9.0, "H": 5.8, "O": 15.6, "N": 14.3, "Br": 33.8, "F": 15.3}}, "structure": {"cell": {"a": 8.203, "b": 8.2, "c": 9.772, "alpha": 104.92, "beta": 102.56, "gamma": 101.01}, "sites": [["C", "2i", 0.0118, 0.2703, 0.2056], ["C", "2i", 0.0718, 0.4018, 0.3398], ["C", "2i", 0.0907, 0.1325, 0.1852], ["C", "2i", 0.1876, 0.1781, 0.7614], ["C", "2i", 0.197, 0.3116, 0.8852], ["C", "2i", 0.2091, 0.3936, 0.4479], ["C", "2i", 0.2237, 0.1319, 0.3013], ["C", "2i", 0.3127, 0.0854, 0.7633], ["C", "2i", 0.3302, 0.3622, 0.0165], ["C", "2i", 0.3324, 0.5068, 0.1393], ["C", "2i", 0.4475, 0.135, 0.8917], ["C", "2i", 0.456, 0.2687, 0.0149], ["H", "2i", 0.0159, 0.512, 0.3608], ["H", "2i", 0.094, 0.7287, 0.8823], ["H", "2i", 0.231, 0.5746, 0.1242], ["H", "2i", 0.2633, 0.496, 0.5535], ["H", "2i", 0.284, 0.0243, 0.2889], ["H", "2i", 0.4605, 0.2766, 0.5526], ["O", "2i", 0.4317, 0.6964, 0.3621], ["N", "2i", 0.0471, 0.9898, 0.0556], ["N", "2i", 0.2834, 0.2611, 0.4288], ["N", "2i", 0.4515, 0.5558, 0.2622], ["Br", "2i", 0.3065, 0.9067, 0.5976], ["F", "2i", 0.0561, 0.1397, 0.6412], ["F", "2i", 0.0716, 0.3954, 0.8771], ["F", "2i", 0.4071, 0.6917, 0.8684], ["F", "2i", 0.4238, 0.943, 0.102]], "relaxed_in": "r²SCAN+rVV10", "starting_structure": "a measured one from the Crystallography Open Database"}, "ground_state": {"method": "r²SCAN+rVV10", "program": "our DFT code", "energy_above_hull_meV_per_atom": 413, "magnetic_order": "none"}, "run_times": {"this_property": ["Our DFT code, r²SCAN+rVV10 single point with Bader charges (54 atoms, 80 k-points): 62 s on 16 vCPUs (Intel Xeon)."]}}